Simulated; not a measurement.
{"formula": "Ca2MnNi3As4", "space_group": "P-4m2", "property": "relaxed structure and formation energy", "method": {"name": "r²SCAN", "program": "dft", "known_error": "On magnetic metals in our tests, it missed measured formation enthalpies by 0.08 eV per atom and volumes by 2% on average. Its competing phases and elements may have used any of our builds. Put on one zero, their energies agreed within 0.13 meV per atom in nine of ten, but about one magnetic run in fifty ended in another state."}, "notes": ["A learned potential took the relaxation's first steps, and DFT finished it. No distortion of lower symmetry was looked for, except any that an order of spins or orbitals brings, so the crystal may be unstable against one.", "The hull is built from a list of measured and predicted phases of these elements, in the same method. Most of those were relaxed by a learned potential and then loosely by DFT, which in a few left the potential's cell as it was.", "In our tests the cohesive energies of 22 transition metals missed by 0.4 eV per atom on average, and a compound carries its elements' errors in proportion.", "The states at the Fermi level are averaged over about 0.1 eV.", "A label such as Ni1 counts that element's sites, in the structure's order.", "Our list of phases has no other structure of this formula, so none was compared.", "r²SCAN can give a metal moments that are too large, or that the real one lacks, and can choose the wrong order."], "values": {"formation_energy_eV_per_atom": -0.74, "energy_above_hull_meV_per_atom": 34, "cohesive_energy_eV_per_atom": 4.02, "band_gap_eV": 0.0, "states_at_fermi_level_per_eV_per_atom": 0.33, "unenhanced_sommerfeld_coefficient_mJ_per_K2_per_mol_of_atoms": 0.77, "density_g_per_cm3": 6.02, "volume_Å3_per_atom": 16.86, "magnetic_order": "ferromagnetic", "kind_of_order_is_decided_in_this_method": true, "net_moment_μB_per_formula_unit": 3.85, "dimensions_of_bonding": 3, "is_polar": false, "nearest_neighbours_Å": {"Ni–As": 2.37, "Mn–As": 2.5, "Ca–As": 3.14}, "neighbours": {"Ca": "8 As (4 at 3.14 and 4 at 3.15 Å)", "Mn": "4 As at 2.50 Å and 4 Ni at 2.93 Å [MnAs₄ tetrahedron]", "Ni1": "4 As at 2.50 Å and 4 Mn at 2.93 Å [NiAs₄ tetrahedron]", "Ni2": "5 As at 2.37 Å [distorted NiAs₅ square pyramid]", "As1 and As2": "4 Ni at 2.37 Å and 4 Ca at 3.14 Å", "As3": "3 Ni (1 at 2.37 and 2 at 2.50 Å), 2 Mn at 2.50 Å and 4 Ca at 3.15 Å"}, "shortest_distances_of_other_pairs_Å": {"Ca–Ni": 3.17, "Ca–Mn": 3.29, "Ni–Ni": 3.72}, "lowest_mixture_of_other_formulas": [{"formula": "CaNi2As2", "space_group": "I4/mmm", "share_of_atoms": 0.75, "formation_energy_eV_per_atom": -0.726, "structure_is_from": "the Materials Project"}, {"formula": "CaMn2As2", "space_group": "P-3m1", "share_of_atoms": 0.25, "formation_energy_eV_per_atom": -0.918, "structure_is_from": "the Materials Project"}], "energy_above_that_mixture_meV_per_atom": 34}, "structure": {"cell": {"a": 4.142, "c": 9.829}, "sites": [["Ca", "2g", 0, 0.5, 0.2596], ["Mn", "1a", 0, 0, 0], ["Ni", "1b", 0.5, 0.5, 0], ["Ni", "2g", 0, 0.5, 0.6165], ["As", "1c", 0.5, 0.5, 0.5], ["As", "1d", 0, 0, 0.5], ["As", "2g", 0, 0.5, 0.8579]], "relaxed_in": "r²SCAN", "before_relaxation": {"source": "a calculated one from the Alexandria database", "space_group": "P-4m2", "cell": {"a": 4.142, "c": 9.962}, "sites": [["Ca", "2g", 0, 0.5, 0.2559], ["Mn", "1a", 0, 0, 0], ["Ni", "1b", 0.5, 0.5, 0], ["Ni", "2g", 0, 0.5, 0.6219], ["As", "1c", 0.5, 0.5, 0.5], ["As", "1d", 0, 0, 0.5], ["As", "2g", 0, 0.5, 0.8606]]}}, "notes_on_the_results": {"notes": ["Through its 8 As, Ca shares faces with 4 Ca and 5 Ni, edges with 4 Ca, 2 Mn and 2 Ni, and corners with 4 Ca, 4 Mn and 8 Ni. Through its 4 As, Mn shares edges with 4 Ca and 4 Ni, and corners with 8 Ca, 4 Mn (Mn–As–Mn 112°) and 4 Ni. Through its 4 As, Ni1 shares edges with 4 Ca and 4 Mn, and corners with 8 Ca and 8 Ni (Ni–As–Ni 112 to 124°). Through its 5 As, Ni2 shares faces with 5 Ca, edges with 4 Ni, and corners with 4 Ca, 2 Mn and 6 Ni (Ni–As–Ni 122 to 124°).", "The formation energy is relative to fcc Ca, antiferromagnetic δ-Mn (lower in r²SCAN than its usual form), ferromagnetic fcc Ni and black As (not its usual form)."]}, "run_times": {"relaxation_and_ground_state": ["The learned potential PET-OMat, first guess at the structure, which DFT may not use (10 atoms): 11 s on 4 vCPUs (AMD EPYC).", "r²SCAN single point, 8 runs (spin-polarised): from 18 s (10 atoms, 64 k-points) to 57 s (20 atoms, 100 k-points, light settings) on 4 vCPUs (AMD EPYC), summing to 4.1 min.", "r²SCAN single point, 7 runs (spin-polarised): from 19 s (20 atoms, 108 k-points, light settings) to 53 s (40 atoms, 64 k-points, light settings) on 16 vCPUs (AMD EPYC), summing to 3.6 min.", "r²SCAN relaxation (10 atoms, 256 k-points, spin-polarised, 5 steps): 18 s on 16 vCPUs (AMD EPYC).", "r²SCAN single point (20 atoms, 288 k-points, spin-polarised): 2.6 min on 16 vCPUs (AMD EPYC).", "r²SCAN single point with band energies (10 atoms, 576 k-points, bands at 144 k-points, spin-polarised): 65 s on 16 vCPUs (Intel Xeon).", "Together these used 2.3 vCPU-hours."]}}